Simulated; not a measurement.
{"material": "amorphous Ti₇₆Zn₁₇Ta₇ oxide", "nominal_atomic_percent": {"O": 65.1, "Ta": 2.44, "Ti": 26.53, "Zn": 5.93}, "how_its_cells_were_made": "The learned potential PET-MAD-S 1.6 cooled 6 melts of about 98 atoms (starting temperature 2700 to 3200 K) at 60 to 71 K/ps, with its pressure corrected to DFT's, to 45% of their starting temperature, and then to 300 K in a few ps. VASP, in r²SCAN+rVV10 without spin, then relaxed each glass's atoms and volume at 0 K. Springs kept the hot anions from pairing. So fast a quench leaves more disorder than a real glass has, and the composition may really crystallise or unmix.", "cell": "Number 4 of 6. One cell's values scatter about the glass's.", "atoms_in_the_cell": {"O": 65, "Ta": 4, "Ti": 25, "Zn": 5}, "structure": {"method": "A learned potential's quench, last relaxed in r²SCAN+rVV10 by our DFT code.", "cubic_cell_side_angstrom": 10.302, "positions_angstrom": {"O": [[9.73, 6.49, 9.16], [2.63, 8.7, 9.47], [9.36, 1.28, 8.77], [7.74, 3.06, 2.08], [9.84, 7.29, 2.85], [3.43, 9.77, 2.38], [2.25, 4.98, 3.19], [6.63, 9.99, 1.73], [2.99, 4.57, 6.07], [8.16, 8.59, 10.03], [2.16, 3.98, 0.48], [7.29, 7.84, 4.72], [10.04, 9.08, 8.35], [0.77, 10.29, 2.52], [9.3, 0.38, 6.52], [4.88, 8.5, 6.01], [1.59, 0.7, 7.43], [6.87, 5.89, 7.88], [8.83, 1.0, 1.18], [3.98, 6.58, 7.68], [1.89, 6.06, 8.85], [0.44, 8.17, 0.58], [5.23, 7.29, 0.76], [3.72, 2.4, 9.0], [5.45, 5.5, 5.75], [6.98, 0.49, 9.6], [0.32, 2.78, 2.1], [1.95, 7.94, 3.21], [7.51, 7.64, 2.3], [7.55, 8.44, 7.38], [9.9, 8.12, 5.35], [1.4, 9.86, 5.02], [6.88, 3.16, 5.05], [4.48, 3.68, 3.93], [5.87, 2.53, 0.04], [6.96, 0.39, 4.8], [0.9, 3.38, 8.44], [2.74, 6.71, 0.94], [4.38, 5.13, 9.71], [8.89, 9.82, 3.47], [9.52, 3.66, 10.28], [5.21, 9.48, 3.88], [2.34, 1.92, 3.61], [4.36, 0.45, 7.47], [1.66, 0.8, 10.21], [5.4, 4.51, 1.69], [8.77, 3.17, 6.75], [3.57, 2.34, 1.61], [4.5, 0.22, 9.96], [7.02, 5.36, 3.44], [8.36, 5.54, 5.79], [1.54, 7.93, 7.2], [6.83, 0.76, 7.2], [4.65, 6.78, 3.31], [0.85, 2.78, 5.81], [4.12, 1.05, 5.02], [7.92, 5.68, 0.93], [0.19, 5.59, 1.13], [5.32, 8.12, 8.85], [0.58, 5.48, 6.27], [5.95, 3.18, 7.69], [5.78, 1.78, 2.7], [9.6, 4.76, 3.62], [2.99, 6.93, 5.23], [9.2, 2.08, 4.33]], "Ta": [[5.54, 1.5, 8.62], [6.74, 4.46, 6.58], [8.26, 9.9, 8.38], [9.9, 4.17, 5.4]], "Ti": [[5.35, 10.27, 5.83], [6.17, 3.56, 3.26], [0.91, 7.77, 9.07], [0.47, 9.26, 6.47], [6.96, 1.44, 1.18], [8.98, 7.37, 0.78], [3.89, 6.87, 9.66], [9.72, 1.15, 2.75], [8.31, 6.6, 3.99], [0.29, 8.84, 3.72], [8.06, 1.57, 5.63], [6.15, 6.15, 1.82], [2.11, 3.24, 2.39], [0.81, 4.69, 9.73], [7.08, 9.22, 3.42], [2.92, 0.29, 9.03], [4.12, 3.49, 0.11], [3.8, 8.17, 3.96], [0.22, 2.0, 7.51], [2.32, 6.15, 6.82], [3.81, 5.21, 4.64], [5.64, 7.33, 7.3], [9.05, 4.31, 1.61], [4.01, 1.04, 3.05], [1.54, 6.44, 2.16]], "Zn": [[2.26, 1.38, 5.54], [8.63, 6.74, 7.57], [5.86, 9.08, 0.21], [1.96, 9.5, 1.13], [0.02, 1.8, 0.08]]}}, "density": {"method": "The volume that VASP's r²SCAN+rVV10 gave after the learned potential's quench.", "known_error": "It was 4% from the measured density (root mean square) in 45 oxide glasses and dense films.", "g_per_cm3": 4.99}, "thermal_conductivity": {"method": "Calculated by the harmonic theory of Allen and Feldman, in r²SCAN+rVV10 without spin, by our plane-wave PAW DFT code. That relaxed the cell's atoms again at its volume, to 0.003 eV/Å, and found its force constants by perturbation theory, at 500 eV and Γ. They were interpolated to 4×4×4 wavevectors, with the long-ranged forces of the Born charges. A mode's diffusivity sums its couplings to the others by the heat flux, and we gave that sum's delta function a Gaussian's standard deviation of 1.2 meV, which is four spacings of the lower half of the modes. The modes have Bose–Einstein statistics, and the structure is frozen at every temperature. Anharmonicity, the long free paths of sound waves, any electrons' heat and a film's interfaces are left out.", "known_error": "It usually reads low, and it failed its check on films. For about 55 bulk oxide glasses at room temperature, it gave a median 0.8 of the measured value, and 0.65 to 1.1 for eight in ten. About a quarter of those were measured as diffusivities, which we multiplied by our own heat capacities. For 19 oxide and nitride films the median was 0.8 too, but that range was 0.5 to 1.6, and it predicted the changes between one laboratory's films no better than assuming none. In–Zn and In–Ga–Zn oxides read 0.45 to 0.75, and no oxide of Hf or Zr could be checked. Other temperatures are nearly unchecked, and the cold values can be much lower still, as Si₃N₄'s was at 100 K.", "at_300_k_w_per_m_k": 1.11, "along_x_y_and_z_at_300_k_w_per_m_k": [1.11, 1.12, 1.08], "by_temperature_w_per_m_k": {"100 K": 0.475, "150 K": 0.712, "200 K": 0.888, "250 K": 1.02, "300 K": 1.11, "400 K": 1.22, "500 K": 1.29, "600 K": 1.33}}, "dielectric_response": {"method": "Perturbation theory in r²SCAN+rVV10 by our DFT code, on a shifted 2×2×2 mesh, with the ions' part from the harmonic modes at Γ. One soft mode can dominate that part in a cell.", "known_error": "These weren't themselves checked against measurements. In 356 oxide cells both constants were a median 2% above those of a method in VASP, whose static constant erred by about 25% against measured oxides. That one was 1.6 to 1.8 times too high for five of nine films with much La or Zr, and only 0.4 to 0.6 of the four highest measured constants, those of Nb₂O₅, SrTa₂O₆, LaLuO₃ and a bismuth borate.", "electronic_dielectric_constant": 5.54, "static_dielectric_constant": 32.2, "mean_born_charges_e": {"O": -2.6, "Ta": 6.37, "Ti": 5.23, "Zn": 2.51}}, "run_times": ["r²SCAN+rVV10 relaxation, perturbation theory with a field and Allen–Feldman sums in our DFT code (99 atoms): 566 s on 16 vCPUs (AMD EPYC)."]}